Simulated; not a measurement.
{"formula": "Sr2GaSiP", "space_group": "P2_1/m", "property": "point defect", "of": {"defect": "N on Si's site"}, "method": {"name": "r²SCAN+rVV10 supercell at one k-point, searched from several starting structures in PBEsol, corrected for its size, and set against HSE06's band edges", "program": "VASP 6.6.1, with our DFT code for the band edges and the permittivity, and pydefect 0.10.1 for the correction"}, "notes": ["Charges from +1 to −1 were calculated, in a supercell of 50 atoms whose images lie 10.9 Å apart. There, at one mean-value k-point, away from Γ, VASP relaxed eleven defect structures with PBEsol, and then, with r²SCAN+rVV10, the best at each charge that the defect held. A relaxation stops, often at its first step in the second functional, once it is predicted to gain under 4 meV more in the first or 8 meV in the second, and that gain is counted. One that runs out of steps may have up to 50 meV left. The size correction (after Kumagai and Oba) uses a static permittivity of 17 to 26 by axis."], "caution": "Some of these results are doubtful; see the notes after them.", "structure": {"cell": {"a": 7.446, "b": 4.199, "c": 9.317, "beta": 107.5}, "sites": [["Sr", "2e", 0.1842, 0.25, 0.4029], ["Sr", "2e", 0.231, 0.25, 0.964], ["Ga", "2e", 0.5024, 0.25, 0.7344], ["Si", "2e", 0.68, 0.25, 0.3004], ["P", "2e", 0.823, 0.25, 0.8232]], "relaxed_in": "r²SCAN+rVV10", "starting_structure": "a calculated one from the Alexandria database"}, "values": {"host_band_gap_eV": 0.44, "stable_charges": [1, 0, -1], "transition_levels": [{"charges": "+1/0", "above_valence_band_eV": 0.29, "below_conduction_band_eV": 0.15}, {"charges": "0/-1", "above_valence_band_eV": 0.29, "below_conduction_band_eV": 0.15}], "formation_energy_with_fermi_level_at_valence_band_top_eV": {"+1": 3.01, "0": 3.3, "-1": 3.6}, "formation_energy_with_fermi_level_in_mid_gap_eV": 3.23, "growth_for_these_energies": {"favours_the_defect": "most", "chemical_potentials_from_elements_at_0_K_eV": {"N": -2.35, "Si": -0.24}, "in_equilibrium_with": ["the phases into which the crystal would decompose, in its place", "solid Sr₃P₂ from the Materials Project", "solid SrGaSi from the Materials Project", "solid Sr₂Ga₃Si from OQMD", "solid Sr₄SiP₄ from the Materials Project", "solid Sr₂Si₅N₈ from the Materials Project"]}, "unpaired_electrons": {"+1": 0, "0": 1, "-1": 0}, "capture_of_a_carrier": {"charge_before": 0, "captures": "hole", "zero_phonon_line_eV": 0.29, "relaxation_energy_eV": 0.33, "mean_phonon_energy_meV": 27, "huang_rhys_factor": 12.4, "classical_barrier_to_nonradiative_capture_eV": 0.0, "emission_peak_if_radiative_eV": null, "emission_width_at_300_K_eV": null}}, "ground_state": {"method": "r²SCAN+rVV10", "program": "our DFT code", "energy_above_hull_meV_per_atom": 102, "magnetic_order": "none"}, "notes_on_the_results": {"notes": ["Aligned by the mean electrostatic potential, HSE06's valence-band top lies 0.21 eV below r²SCAN+rVV10's, and its conduction-band bottom 0.11 eV above r²SCAN+rVV10's, whose gap is 0.12 eV with the supercell's settings. Unless it is said below, a deep level stays put while those edges move, so its depth changes by that edge's shift.", "At a charge of +1, it has 2 Ga at 1.99 Å and 3 Sr at 2.83 to 2.96 Å, where Si had 2 Ga at 2.47 Å and 4 Sr at 3.38 to 3.45 Å (of which 2 Sr are now 4.34 to 4.38 Å away), and lies 1.1 Å off the site. At a charge of 0, with one unpaired electron and 50% of the atoms' spin on one N and one Ga, it has 2 Ga at 2.00 to 2.04 Å and 3 Sr at 2.71 to 2.80 Å, where Si had 2 Ga at 2.47 Å and 4 Sr at 3.38 to 3.45 Å (of which 2 Sr are now 4.43 to 4.51 Å away), and lies 1.2 Å off the site. At a charge of −1, it has 2 Ga at 2.00 to 2.05 Å and 3 Sr at 2.61 to 2.75 Å, where Si had 2 Ga at 2.47 Å and 4 Sr at 3.38 to 3.45 Å (of which 2 Sr are now 4.47 to 4.72 Å away), and lies 1.4 Å off the site, and one Ga atom has moved 1.0 Å towards the defect's site.", "These energies put the crystal 102 meV per atom above its competing phases of other formulas, so it is taken as level with them, which narrows the chemical potentials' range or fixes them.", "At a charge of 0 the defect can capture a hole from the valence-band top, which frees 0.29 eV. The atoms then move, by 3.0 amu^½ Å in mass-weighted distance, and give 0.33 eV to phonons, which is more than that, so it gives off no light. Of that relaxation, 0.05 eV is the correction for the cell's size, mostly for the ions' polarisation beyond it. The motion and its forces are only those within the cell. By the forces that set off that motion, the phonons' mean energy is 27 meV, and so the Huang–Rhys factor is 12. The two states' parabolas cross 0.00 eV up, which is the classical barrier to capture without light. Any error in HSE06's gap passes into these energies. Stiff modes rule the phonons' mean energy, so the Huang–Rhys factor is a lower bound. In our tests in GaN, this method's emission peaks were 0.15 to 0.9 eV too low.", "N₂ is taken as no richer than at 1000 K and 1 bar, and all else is at 0 K. No growth is in equilibrium with so unstable a crystal. Its own atoms' chemical potentials are on average 0.10 eV higher than those that are used, and one element's may be many times that, which would shift the formation energies, but not the levels.", "The charge 0 is stable by only 0.01 eV, which is within this method's error, so it may not be stable at all. Only the nearest neighbours are listed, so longer bonds may be left out.", "The remaining notes are on the crystal's structure and ground state.", "In r²SCAN+rVV10, a gap as narrow as this crystal's is often half the real one, or less."], "on_the_method": {"known_error": "Twenty donors' levels were 0.15 eV from measured ones on average, but the seven deeper than 0.1 eV were 0.4 off and the worst 1.4; formation energies were 0.5 eV off for Schottky and Frenkel pairs, nearly all in halides, and a like calculation of neutral oxygen vacancies was 0.8 eV off."}}, "run_times": {"this_property": ["Our DFT code, r²SCAN single point, 2 runs (10 atoms): 6 s (36 k-points) and 14 s (144 k-points) on 4 vCPUs (AMD EPYC).", "Our DFT code, r²SCAN single point with band energies (10 atoms, 90 k-points, bands at 157 k-points): 9 s on 16 vCPUs (AMD EPYC).", "Our DFT code, r²SCAN single point with band energies, 2 runs (10 atoms): 15 s (90 k-points, bands at 35 k-points) and 36 s (72 k-points, bands at 4 k-points) on 4 vCPUs.", "Our DFT code, HSE06 single point with band energies, 4 runs (10 atoms, 70 k-points): from 1.9 min (bands at 4 k-points) to 9.0 min (bands at 8 k-points) on 16 vCPUs, summing to 18 min.", "Our DFT code, r²SCAN DFPT Γ-point phonons, permittivity and Born charges with their ground state (10 atoms, 144 k-points, further k-points of its own for the field's response): 3.4 min on 16 vCPUs (AMD EPYC).", "pydefect, finite-size charge corrections, 11 runs: 2 to 3 s each on 4 vCPUs (AMD EPYC), summing to 24 s.", "Its runs, timed or not, include those on the perfect crystal, and any on an element, but not those behind its hull of competing phases."]}}